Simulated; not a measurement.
{"step": "H2O* → OH* + H*", "covered_by": "cymene*, 1 in the cell, or 0.6 a nm²", "abbreviations": {"cymene": "p-cymene, C10H14"}, "face": "Ru(0001)", "about": "Part of a network of reactions for the thermal atomic layer deposition of Ru on itself. The slab was cut from the crystal at rev-vdW-DF2's lattice (a = 2.711, c = 4.276 Å), and is 6.4 Å thick, with its lowest 50% of atoms held. In rev-vdW-DF2's tests of this slab with Cl, CO and an adatom, a finer k-mesh than the energies' moved an energy of adsorption by up to 0.01 eV (0.5%), a wider cell (where the site was the same) by 0.01 eV (0.6%), and more held layers by 0.07 eV (3.3%), where the percentages are of those energies' mean size.", "method": "Plane-wave PAW DFT in our DFT code. rev-vdW-DF2 made the structures and vibrations, from starts that learned potentials proposed, and r²SCAN+rVV10, optB88-vdW and RPBE are single points on those structures. optB88-vdW is close kin to rev-vdW-DF2, so their agreement shows little. RPBE has no dispersion, so it binds large fragments too weakly, to the slab and to each other. A star marks what is adsorbed. Energies are electronic, with no zero-point energy unless they say so. PET-MAD ran with D3 dispersion. The slab is Ru100, with its lowest 50 atoms held, in a cell of 1.59 nm² by 25 Å, with a dipole correction. Its k-mesh is 2×2 shifted for structures and 3×3 shifted for energies, which are extrapolated from a Gaussian smearing of 0.2 eV. Each energy had a search for lower electronic states. rev-vdW-DF2's also tested for a magnet, and the other methods have spin only where it found one. In a bond or a structure the slab's atoms are marked (s) and the layer's (l), and z is from the slab's highest atom under the layer alone. Atoms count as bonded within 1.22 times the sum of their covalent radii plus 0.1 Å, and hollows of different stacking aren't told apart. Wavenumbers are with the slab held still, so by the reduced mass the stretch of a bond to one of its atoms is too low, by up to about half where that atom is much the lighter. The layer is held still too, so the stretch of a heavy atom's bond to one of its light atoms can be several times too low. The layer's copies are spectators, and whatever the equation names is added to them. Every structure has that same count, which stay whole on the slab but are arranged anew, and its energy is taken against the layer alone, as its own search arranged it, which needn't be the lowest way. What is added can squeeze the spectators into the rest of a small cell, which can cost more than on a wide face at this coverage. Only a metal atom that is added, bare or in a complex, may bond to spectators, and not if one of its ligands is their like. Any other bond to one counts as another species, and so as another step. Whether such a layer would form, or last at a process's temperature, isn't tested here. Each reactant and product is at its lowest found, in a cell of its own with the whole layer.", "the_layer_alone_in_rev-vdW-DF2": {"copies_by_their_bonds": {"C to 1 Ru (×5); H to 1 Ru": 1}}, "search": "The learned potential PET-MAD began 18 scans and 40 guesses with the bonds half made, tried tops in 64 further arrangements of the spectators, and refined the lowest. DFT tried 3 of its lowest paths, and a lower one may exist. Moves between sites, of the spectators too, are taken to be faster than the step.", "known_errors": ["Against 15 barriers of small molecules on Ru, Rh, Ir and NiAl, derived from measurements (three are those of functionals that match molecular beams, one of them RPBE), the mean absolute error was 0.41 eV (46% of the mean size) in rev-vdW-DF2, 0.50 (55%) in r²SCAN+rVV10, 0.35 (39%) in optB88-vdW and 0.16 (18%) in RPBE. On average rev-vdW-DF2 put the 7 from the gas 0.56 eV (77%) too low, the 5 splittings on the surface 0.29 eV (31%) too low and the 3 recombinations 0.28 eV (22%) too high. In rev-vdW-DF2, 29 differences between them of over 0.2 eV (0.87 on average) were 58% off, and 86% had the right sign. So rev-vdW-DF2 missed our pass mark (0.2 eV and 25%, with differences under 50% off and 85% right in sign). RPBE met it. Trends between faces are barely tested. No measured case had a halogen, a precursor or a large ligand, or was on Mo or a silicide.", "That check is of clean faces. Among spectators only two values were checked, water's binding among O on Ru and CO's barrier to burning among O on Rh (with 0.44 of a layer, against the measured 0.5), and the mean absolute error was 0.18 eV (20% of the mean size) in rev-vdW-DF2, 0.33 (37%) in r²SCAN+rVV10, 0.18 (21%) in optB88-vdW and 0.27 (30%) in RPBE. These are too few for a pass.", "A lower arrangement may exist. A fragment that is no step's reactant has seldom had such a start.", "Of 161 random states and tops on covered faces, a search twice as long from another seed found one lower by over 0.1 eV for 29 (18%), by 1.12 eV at most, and only a higher one for 25. It found one for 1 of the 2 that had none.", "In 14 random cases with no spin in the narrower cells, VASP's r²SCAN+rVV10 gave the saddles' heights over their two ends within 0.008 eV of this program's on average (1.0% of their mean size), and 0.04 eV at worst."], "outcome": "The top is a saddle that was converged on DFT's forces, with a negative curvature along its mode. DFT relaxations from its two sides gave the structures before and after it. Those could stop at 0.05 eV/Å, so either may be a shelf and no true minimum.", "top_above_the_reactants_eV": {"covered": {"rev-vdW-DF2": 0.62, "r²SCAN+rVV10": 0.66, "optB88-vdW": 0.65, "RPBE": 0.76, "range": "0.14 eV, 21% of their mean size (0.04 eV without RPBE)"}, "clean": {"rev-vdW-DF2": 0.81, "r²SCAN+rVV10": 0.87, "optB88-vdW": 0.84, "RPBE": 0.89}}, "top_above_the_free_molecule_eV": {"covered": {"rev-vdW-DF2": 0.07, "r²SCAN+rVV10": -0.01, "optB88-vdW": 0.1, "RPBE": 0.65, "range": "0.66 eV, 318% of their mean size (0.11 eV without RPBE)", "signs": "too near zero to tell"}, "clean": {"rev-vdW-DF2": 0.2, "r²SCAN+rVV10": 0.12, "optB88-vdW": 0.23, "RPBE": 0.72}}, "top_above_the_products_eV": {"covered": {"rev-vdW-DF2": 1.09, "r²SCAN+rVV10": 1.2, "optB88-vdW": 1.11, "RPBE": 1.02, "range": "0.18 eV, 16% of their mean size (0.11 eV without RPBE)"}, "clean": {"rev-vdW-DF2": 1.34, "r²SCAN+rVV10": 1.49, "optB88-vdW": 1.33, "RPBE": 1.17}}, "reaction_energy_eV": {"covered": {"rev-vdW-DF2": -0.47, "r²SCAN+rVV10": -0.54, "optB88-vdW": -0.46, "RPBE": -0.26, "range": "0.28 eV, 65% of their mean size (0.08 eV without RPBE)", "signs": "agree"}, "clean": {"rev-vdW-DF2": -0.53, "r²SCAN+rVV10": -0.62, "optB88-vdW": -0.49, "RPBE": -0.28}}, "rise_of_the_top_from_the_clean_face_eV": {"rev-vdW-DF2": -0.12, "r²SCAN+rVV10": -0.13, "optB88-vdW": -0.13, "RPBE": -0.07, "range": "0.06 eV, 53% of their mean size (0.01 eV without RPBE)", "signs": "agree"}, "rates": {"about": "By transition-state theory, at kT/h over the highest in free energy of the top and the two sides, with no tunnelling, diffusion or count of equivalent paths. Where two fragments meet, a constant is per site, and is to be multiplied by both coverages. The adsorbate's atoms vibrate harmonically on a rigid slab, with imaginary modes and those under 50 cm⁻¹ raised to that, which understates the entropy of what is loosely bound. They leave out the layer's own vibrations and the entropy of its arrangements.", "°C": [200, 300, 400], "forward": {"rev-vdW-DF2_zero_point_change_to_the_top_eV": -0.2, "rev-vdW-DF2_prefactor_over_the_top_at_300_°C_per_s": "1.3e+12", "log10_rate_constant_per_s": {"rev-vdW-DF2": [7.6, 8.4, 9.0], "r²SCAN+rVV10": [7.1, 8.0, 8.7], "optB88-vdW": [7.3, 8.1, 8.8], "RPBE": [6.2, 7.2, 8.0], "range": [1.4, 1.2, 1.0], "range_without_RPBE": [0.5, 0.4, 0.3]}}, "backward": {"rev-vdW-DF2_zero_point_change_to_the_top_eV": -0.07, "rev-vdW-DF2_prefactor_over_the_top_at_300_°C_per_s": "1.8e+13", "log10_rate_constant_per_s": {"rev-vdW-DF2": [2.4, 4.3, 5.7], "r²SCAN+rVV10": [1.1, 3.3, 4.9], "optB88-vdW": [2.2, 4.2, 5.6], "RPBE": [3.1, 5.0, 6.3], "range": [2.0, 1.7, 1.4], "range_without_RPBE": [1.3, 1.0, 0.8]}}, "from_the_gas": {"about": "Of an ideal gas that is trapped at every collision, and then either leaves or takes this step, on 15 sites a nm². It assumes a free way to where the path begins, which may be a ready hole in the layer, so the real chance may be orders of magnitude lower.", "collisions_per_site_and_s_at_10_Pa": [19000.0, 17000.0, 16000.0], "log10_chance_per_collision_if_the_way_in_is_free": {"rev-vdW-DF2": [-2.2, -2.2, -2.2], "r²SCAN+rVV10": [-1.3, -1.5, -1.6], "optB88-vdW": [-2.5, -2.5, -2.4], "RPBE": [-8.3, -7.3, -6.5], "range": [7.0, 5.8, 4.9], "range_without_RPBE": [1.2, 1.0, 0.8]}}}, "in_rev-vdW-DF2": {"apart": {"H2O*": "O to 1 Ru", "H*": "H to 3 Ru", "OH*": "O to 2 Ru"}, "along_the_path": {"before": {"eV_against_the_top_on_the_structures_mesh": -0.68, "parting_O1–H2_Å": 0.98, "bonded": "O to 1 Ru"}, "top": {"eV_against_the_top_on_the_structures_mesh": 0.0, "parting_O1–H2_Å": 1.43, "bonded": "O to 1 Ru"}, "after": {"eV_against_the_top_on_the_structures_mesh": -1.01, "parting_O1–H2_Å": 2.94, "bonded": "O to 2 Ru; H to 3 Ru"}}, "at_the_top": {"bonds_to_the_slab_Å": {"O1–Ru(s)": [2.14]}, "own_bonds_Å": {"O1–H3": 0.98}, "bader_charge_e": -0.39, "bader_charges_e": {"O1": -1.01, "H2": 0.1, "H3": 0.52}, "work_function_eV": {"the_layer_alone": 4.25, "with_it": 4.29}, "wavenumbers_cm-1": "1174i 133 154 365 390 656 764 859 3565", "to_the_nearest_spectators_Å": ["O1–H(l) 2.41"], "structure_Å": "O1 0.00 0.00 2.05; H2 1.03 0.59 1.25; H3 -0.47 0.80 2.36; Ru(s) -0.40 -0.21 -0.04; H(l) -1.64 -1.71 2.49"}}, "notes": ["Some of the clean face's values are from a cell of another width."], "doubts": ["The barrier to getting through the layer from the gas has no estimate here, and may be what limits this step."], "run_times": ["a search for a fragment's layers with the learned potential PET-MAD (244 atoms): 3,726 s on 16 vCPUs (AMD EPYC).", "anneals by molecular dynamics, and relaxations with a learned potential, and not DFT (124 atoms): 136 s on one shared H100.", "relaxations with a learned potential, and not DFT (124 atoms): 2 s on one shared H100.", "rev-vdW-DF2 relaxation of a slab in our DFT code, 5 runs (124 atoms): 252 to 509 s each on 16 vCPUs (AMD EPYC).", "a run of our DFT code that needed more memory (124 atoms): 637 s on 16 vCPUs (AMD EPYC).", "rev-vdW-DF2 single point on a slab in our DFT code, with a search for lower electronic states (124 atoms): 344 s on 32 vCPUs (AMD EPYC).", "a search for a fragment's poses with the learned potential PET-MAD (103 atoms): 114 s on 16 vCPUs (AMD EPYC).", "a search for a step's saddles with the learned potential PET-MAD, 2 runs (103 to 127 atoms): 828 to 1,314 s each on 16 vCPUs (AMD EPYC, Intel Xeon).", "a search for a fragment's poses among spectators with the learned potential PET-MAD (127 atoms): 410 s on 16 vCPUs (AMD EPYC).", "rev-vdW-DF2 search for a saddle and its ends in our DFT code, with the learned potential PET-MAD choosing the steps (127 atoms): 2,568 s on 16 vCPUs (AMD EPYC).", "r²SCAN+rVV10 single point on a slab in our DFT code, with a search for lower electronic states, 2 runs (124 to 127 atoms): 345 to 1,117 s each on 16 vCPUs (AMD EPYC, Intel Xeon).", "optB88-vdW single point on a slab in our DFT code, with a search for lower electronic states, 2 runs (124 to 127 atoms): 95 to 126 s each on 16 vCPUs (AMD EPYC).", "RPBE single point on a slab in our DFT code, with a search for lower electronic states, 2 runs (124 to 127 atoms): 77 to 189 s each on 16 vCPUs (AMD EPYC, Intel Xeon).", "rev-vdW-DF2 single point on a slab in our DFT code, with a search for lower electronic states, 2 runs (124 to 127 atoms): 85 to 1,286 s each on 16 vCPUs (AMD EPYC, Intel Xeon).", "rev-vdW-DF2 force constants of an adsorbate by finite differences in our DFT code (127 atoms): 641 s on 16 vCPUs (AMD EPYC)."]}